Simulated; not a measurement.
{"what": "Modifying a surface, as before an etch: added HF, on bare α-quartz SiO₂(0001), closed by siloxane bridges", "coverage": "7 HF molecules in the cell, which is 4.9 per nm², or 1 for each (1×1) cell of the unreconstructed face", "series": "The coverage changes, through 1, 2, 4, 5, 7 and 10 in the cell.", "method": "Plane-wave PAW DFT in our DFT code, with a smooth cutoff centred on 570 eV, a Γ-centred 2×2 mesh, a dipole correction, and Gaussian smearing of 0.02 eV, extrapolated to zero. Slabs and gases were relaxed in r²SCAN+rVV10. RPBE, rev-vdW-DF2 and HSE06 are single points on the r²SCAN+rVV10 structures and lattice, and of those only rev-vdW-DF2 has dispersion. The cell keeps the untreated lattice, so a modified layer can be strained. Energies have no zero-point, thermal or spin–orbit terms, and none is a barrier. Each slab's energy had a search for lower electronic states, spin-polarised ones included (a lighter one in HSE06). Each gas is the lowest of a few shapes, in each functional's own lowest spin, which needn't be the measured ground state.", "starting_surface": "H₁₄O₇₇Si₃₅, over 143.6 Å². The slab was cut from the bulk crystal, with five planes of Si. Its lowest layers are held at the bulk's places, and their cut bonds are capped with OH. Its top was annealed with the learned potential PET-MAD-S 1.6, and r²SCAN+rVV10 then chose among several forms. Its highest filled level lies at its back.", "search": "Basin hopping with short anneals, on the learned potentials PET-MAD-XS and PET-MAD-S (1.6), which have no spin, tried 31,506 structures, with the added atoms on the surface, in its bonds and beneath it. From the lowest, 400 more were tried on another learned potential. The lowest structures at a neighbouring coverage (after a further search) and with other added elements were also tried here, first on a learned potential. The structure shown was missed by this coverage's own search, and found by a further search from a neighbouring coverage's lowest. The surface's own atoms could move, but none was added or lost. A structure didn't count if a molecule had come off (but for a hydride that hydrogen bonds hold), if two like added atoms had bonded, if one lay among the held atoms, or if it stood over 6 Å above the starting top. DFT calculated 24 of them and relaxed 20, with PET-MAD-S choosing the optimiser's steps. The lowest in this cell needn't be the real surface's form, nor one that it can reach.", "known_errors": "This surface's values haven't been checked against measurements. On elemental metals, r²SCAN+rVV10 overbound 14 measured adatoms by a mean 12% of their bonds (0.41 eV), and RPBE erred by 5%. Against nine measured enthalpies of reactions among main-group gases, the bare electronic energies were off by a mean 2% (0.16 eV) in r²SCAN+rVV10, 8% in RPBE, 5% in rev-vdW-DF2 and 2% in HSE06. Against four of tungsten's fluorides, which also lack spin–orbit coupling, r²SCAN+rVV10 overbound by a mean 7% (0.9 eV). Removal energies haven't been checked against measurements, and aren't etch rates. They can jump by several eV between coverages, with how well the hole heals. Of about 1,600 whose remaining atoms another calculation also reached, a fifth were over 10% lower with the rest in its lowest known form. RPBE's removal energies can be far below the others'. In one test each on Si, TiN and HfO₂, relaxing the slabs in RPBE at its own volume raised them by 1, 5 and 19% (up to 0.65 eV), which closed under a fifth of that difference. A second search, twice as hard and from another seed, ended over 0.05 eV a cell above or below the first in 3 of 78 plain overlayers, and in 33 of 76 rebuilt layers. Those 33 differed by a median 3% of the mean reaction energy (0.04 eV), and four by over 10%. On the same structures and one k-point, VASP differed from our DFT code by a mean 0.7% in both 173 reaction energies (0.01 eV) and 100 removal energies (0.03 eV). Lower structures can still have been missed. A rebuilt layer's shift of levels depends on the structure that its search ended in, which all the methods share. In 76 such layers a second search moved it by a mean 22% (0.24 eV) in r²SCAN+rVV10, and by up to 2 eV, with a change of sign. It moved 78 plain overlayers' shifts by a mean 4%, and seven of those by 0.05 to 0.5 eV.", "lowest_structure_in_r²SCAN+rVV10": "Back bonds broken in the cell: 21. Added atoms that lie beneath a neighbour, other than H on N, O or a halogen: 0. Atoms other than H, N, O, S and halogens that lie over 1.2 Å from the starting places that they best match: 14 Si (up to 2.9 Å). With so many moved, another matching of the atoms could give far fewer broken and new bonds. Still whole: 0 of the 7 HF. New bonds among the surface's own atoms: 14 Si–O.", "reaction_energies_eV (negative is downhill)": [{"reaction": "HF(g) → HF(surface, split or whole)", "mean_from_the_starting_surface": {"r²SCAN+rVV10": -1.43, "RPBE": -1.14, "rev-vdW-DF2": -1.36, "HSE06": -1.21}, "methods_on_its_sign": "they agree", "mean_from_5_to_7_in_the_cell": {"r²SCAN+rVV10": -1.73, "RPBE": -1.25, "rev-vdW-DF2": -1.6, "HSE06": -1.48}}], "taking_off_an_atom": {"about": "The energy to take one atom of the surface into the gas, alone or with ligands from within 5 Å. PET-MAD-S ranked up to 12 unlike atoms that have enough within that reach, mostly with only their own and the nearest others, and DFT relaxed what the easiest of those left behind. That had no further search, so each value is an upper bound on its reaction's energy in this cell. A lone atom was taken from a modified site. Bonds and moves are net changes, since a like atom can drop into the hole. Only these products were tried.", "from_this_surface": [{"leaves_as": "SiF₄(g)", "its_unpaired_electrons_in_r²SCAN+rVV10": 0, "energy_eV": {"r²SCAN+rVV10": 6.72, "RPBE": 5.57, "rev-vdW-DF2": 6.24, "HSE06": 6.21}, "methods_on_the_sign": "they agree", "bonds_cut": {"Si–O": 2, "Si–F": 2}, "net_bonds_gained_by_the_rest": {"Si–O": 2}, "its_ligands": "It had 2 of its 4 ligands, and took 2 from other atoms.", "atoms_tried": 6, "largest_move_of_the_rest_Å": 2.49}, {"leaves_as": "H₂O(g)", "its_unpaired_electrons_in_r²SCAN+rVV10": 0, "energy_eV": {"r²SCAN+rVV10": 1.51, "RPBE": 0.93, "rev-vdW-DF2": 1.41, "HSE06": 1.25}, "methods_on_the_sign": "they agree", "bonds_cut": {"Si–O": 1, "O–H": 1}, "net_bonds_gained_by_the_rest": {"Si–O": 1}, "its_ligands": "It had 1 of its 2 ligands, and took 1 from other atoms.", "atoms_tried": 12, "largest_move_of_the_rest_Å": 2.14}]}, "the_modified_layer": {"about": "All in r²SCAN+rVV10, as means over each group. For the surface's own atoms, two numbers are the values before and after the modification. Bonds are judged by distance. A back bond joins two of the starting surface's atoms, other than H and terminal groups, and counts as broken once it's 25% longer or another atom has gone into it. ICOHP (more negative for a stronger covalent bond, and not a bond energy) and the bond order ICOBI come from our DFT code's own, still provisional projection, and compare only between bonds of the same elements. Bader's charges are left out where their basins are in doubt. Löwdin's depend on the projection, and show only trends.", "added_atoms": [{"atoms": "7 F, bonded to 1 Si", "height_over_those_Å": 0.82, "Bader_charge_e": -0.86, "Löwdin_charge_e": -0.47, "F–Si": {"length_Å": 1.574, "ICOHP_eV": -9.08, "ICOBI": 0.68}}, {"atoms": "7 H, bonded to 1 O", "height_over_those_Å": 0.15, "Bader_charge_e": 0.65, "Löwdin_charge_e": 0.42, "H–O": {"length_Å": 0.974, "ICOHP_eV": -9.29, "ICOBI": 0.74}}], "lowest_and_highest_added_atom_over_the_starting_top_Å": [0.72, 1.61], "mean_distance_to_the_nearest_like_added_atom_Å": {"F": 2.86, "H": 2.41}, "the_surface's_atoms": [{"atoms": "6 O, bonded to 1 H of the added atoms", "rise_Å": 1.28, "Bader_charge_e": [-1.67, -1.48], "change_of_Löwdin_charge_e": 0.04, "back_bonds_an_atom": {"before": 2.0, "kept": 1.0, "broken": 1.0}, "kept_back_bonds": {"to": "Si", "length_Å": [1.61, 1.623], "ICOHP_eV": [-9.05, -9.15], "ICOBI": [0.752, 0.795]}}, {"atoms": "1 lifted O, bonded to 1 H of the added atoms", "rise_Å": 1.59, "Bader_charge_e": [-1.67, -1.46], "change_of_Löwdin_charge_e": 0.05, "back_bonds_an_atom": {"before": 2.0, "kept": 1.0, "broken": 1.0}, "kept_back_bonds": {"to": "Si", "length_Å": [1.613, 1.601], "ICOHP_eV": [-9.01, -9.59], "ICOBI": [0.753, 0.862]}}, {"atoms": "5 Si, bonded to 1 F of the added atoms", "rise_Å": 0.97, "Bader_charge_e": [3.35, 3.36], "change_of_Löwdin_charge_e": 0.08, "back_bonds_an_atom": {"before": 4.0, "kept": 2.0, "broken": 2.0, "new": {"O": 1.0}}, "kept_back_bonds": {"to": "O", "length_Å": [1.605, 1.613], "ICOHP_eV": [-9.15, -9.2], "ICOBI": [0.762, 0.786]}}, {"atoms": "1 Si, bonded to 2 F of the added atoms", "rise_Å": 0.98, "Bader_charge_e": [3.35, 3.38], "change_of_Löwdin_charge_e": 0.15, "back_bonds_an_atom": {"before": 4.0, "kept": 1.0, "broken": 3.0, "new": {"O": 1.0}}, "kept_back_bonds": {"to": "O", "length_Å": [1.6, 1.601], "ICOHP_eV": [-9.26, -9.3], "ICOBI": [0.771, 0.78]}}], "broken_back_bonds_in_the_cell": 21}, "levels_eV": {"about": "The edges are the highest filled and lowest empty levels on the mesh, from the vacuum over the top face. The whole slab's are often states of its untreated back, so the upper half's take only levels with a third or more of their weight above about the starting slab's middle, and can jump by 1 eV or more as a level crosses that share. They are a thin slab's, which may be surface states, and aren't the bulk's ionisation energy or electron affinity.", "edges": {"r²SCAN+rVV10": {"before": {"whole_slab": [-8.75, -2.26], "upper_half": [-8.84, -1.56]}, "after": {"whole_slab": [-8.65, -2.22], "upper_half": [-8.65, -2.22]}}, "HSE06": {"before": {"whole_slab": [-9.69, -1.99], "upper_half": [-9.74, -1.36]}, "after": {"whole_slab": [-9.61, -1.98], "upper_half": [-9.61, -1.53]}}}, "rise_of_the_vacuum_level_over_the_held_atoms'_potential": {"r²SCAN+rVV10": -0.02, "RPBE": 0.01, "rev-vdW-DF2": -0.03, "HSE06": -0.01}}, "other_structures": {"others_that_r²SCAN+rVV10_relaxed_to_within_0.01_to_0.2_eV_a_cell": 7, "some_with_other_sites_or_bonds (which needn't be the next lowest)": [{"r²SCAN+rVV10_energy_above_this_one_eV_a_cell": 0.13, "added_atoms": "7 F bonded to 1 Si; 7 H bonded to 1 O. Broken bonds of the surface's own: 22. New ones: 15."}]}, "structure": {"about": "Relaxed in r²SCAN+rVV10, in Cartesian Å, and without its 63 deepest atoms.", "cell": [[12.878, 0.0, 0.0], [-6.439, 11.153, 0.0], [0.0, 0.0, 27.0]], "added": ["H 9.10 1.44 11.55", "F 5.52 3.03 11.51", "H -5.73 10.91 11.48", "F 9.13 6.22 11.46", "F -0.06 9.45 11.44", "H 3.39 7.87 11.35", "H -0.28 4.71 11.33", "H 10.34 3.43 11.16", "H 4.68 9.83 11.15", "H 1.08 6.62 11.15", "F 5.69 5.87 10.86", "F 2.01 2.69 10.85", "F 6.85 1.02 10.79", "F -3.34 8.91 10.65"], "others": ["O -4.76 10.91 11.53", "O 10.01 1.71 11.36", "O 4.34 8.09 11.31", "O 0.67 4.92 11.30", "O 5.11 10.67 10.91", "O 1.52 7.45 10.87", "O -2.13 4.26 10.87", "Si -2.94 5.54 10.30", "Si 0.73 8.74 10.28", "Si -3.98 10.30 10.27", "Si 6.20 2.36 10.27", "Si 10.83 0.80 10.26", "Si 5.19 7.22 10.23", "Si 1.52 4.04 10.21", "O 3.70 0.07 9.78", "O 1.92 9.70 9.77", "O -1.77 6.50 9.76", "O 6.48 8.04 9.75", "O 2.82 4.86 9.74", "O -0.83 1.72 9.74", "O 7.42 3.25 9.74", "O 5.13 2.12 9.10", "O 8.89 5.28 9.09", "O -0.29 8.49 9.06", "O 9.83 0.52 9.02", "O -4.97 10.10 9.00", "O 4.25 6.91 8.96", "O 0.59 3.75 8.93", "Si 4.13 0.98 8.53", "Si -1.35 7.41 8.50", "Si 7.85 4.20 8.49", "Si 6.91 8.96 8.48", "Si 2.33 10.58 8.48", "Si 3.23 5.77 8.46", "Si -0.45 2.61 8.45", "O 6.53 4.89 7.87", "O 2.84 1.69 7.86", "O 7.47 0.13 7.85", "O -2.65 8.10 7.84", "O 5.59 9.64 7.84", "O 1.92 6.45 7.83", "O -1.76 3.28 7.83", "O 4.89 0.13 7.38", "O 7.64 8.07 7.35", "O -0.65 6.51 7.35", "O 3.95 4.87 7.33", "O 3.02 9.67 7.33", "O 8.55 3.32 7.33", "O 0.26 1.70 7.31", "Si -0.10 11.04 6.71", "Si 5.42 4.66 6.70", "Si -3.77 7.85 6.70", "Si 1.73 1.47 6.70", "Si 4.48 9.44 6.69", "Si 0.80 6.25 6.69", "Si 10.00 3.07 6.68", "O 9.16 6.35 6.11", "O 5.48 3.17 6.10", "O -0.05 9.55 6.10", "O -4.66 11.13 6.09", "O 10.04 1.57 6.09", "O 4.52 7.94 6.08", "O 0.83 4.76 6.08"]}, "run_times": ["r²SCAN+rVV10 relaxation of the starting surface in our DFT code, with other functionals' single points (126 atoms): 661 s on 16 vCPUs (AMD EPYC).", "r²SCAN+rVV10 relaxations of a gas in our DFT code, with other functionals' single points, 3 runs (2 to 5 atoms): 69 to 1,851 s each on 8 vCPUs (AMD EPYC).", "relaxations with the treatment undone, on the learned potential PET-MAD-S (1.6): 40 s on 16 vCPUs (AMD EPYC 9755).", "HSE06 single points in our DFT code, from r²SCAN+rVV10's states (126 atoms): 1,270 s on 32 vCPUs (Intel Xeon).", "basin hopping on the learned potentials PET-MAD-XS and PET-MAD-S (1.6), 4 runs (140 atoms): 2,900 to 4,803 s each on 16 vCPUs (AMD EPYC, Intel Xeon).", "random changes to structures, with no calculation, 2 runs: 8 to 9 s each on 4 vCPUs (AMD EPYC).", "relaxations with a learned potential, and not DFT, 3 runs (140 atoms): 2 to 34 s each on one shared H100.", "r²SCAN+rVV10 relaxations of a coverage's candidates in our DFT code, with other functionals' single points, 2 runs (140 atoms): 1,132 to 3,270 s each on 16 vCPUs (Intel Xeon 6975P-C).", "r²SCAN+rVV10 relaxations of the surfaces that products leave behind, in our DFT code, with other functionals' single points (137 atoms): 1,887 s on 16 vCPUs (Intel Xeon 6975P-C).", "HSE06 single points in our DFT code, from r²SCAN+rVV10's states (140 atoms): 78 s on one H100."]}